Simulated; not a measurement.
{"formula": "Cu2InAlSe4", "space_group": "I-4", "property": "point defect", "of": {"defect": "Mg on In's site"}, "method": {"name": "HSE06 supercell at one k-point, with the atoms held where r²SCAN left them after a search in PBEsol, and corrected for its size", "program": "VASP 6.6.1, with our DFT code for the band gap and the permittivities, and pydefect 0.10.1 for the correction"}, "notes": ["Charges from +1 to −1 were calculated, in a supercell of 48 atoms whose images lie 10.7 Å apart. There, at one mean-value k-point, away from Γ, VASP relaxed eight defect structures with PBEsol, and then, with r²SCAN, the best at each charge that the defect held. A relaxation stops, often at its first step in the second functional, once it is predicted to gain under 4 meV more in the first or 8 meV in the second, and that gain is counted. One that runs out of steps may have up to 50 meV left. The size correction (after Kumagai and Oba) uses a static permittivity of 10.8 to 11.3 by axis.", "Only the nearest neighbours are listed, so longer bonds may be left out.", "A shallow level's depth isn't the hybrid's own, since the model takes its mass and permittivity from the study in r²SCAN.", "The remaining notes are on the crystal's structure and ground state.", "r²SCAN puts Cu's and Ag's filled d levels too high, so such a compound's gap is typically 0.6 to 1.1 eV too narrow, and can close."], "caution": "Some of these results are doubtful; see the notes after them.", "structure": {"cell": {"a": 5.697, "c": 11.364}, "sites": [["Cu", "2a", 0, 0, 0], ["Cu", "2c", 0, 0.5, 0.25], ["In", "2b", 0, 0, 0.5], ["Al", "2d", 0, 0.5, 0.75], ["Se", "8g", 0.2337, 0.2368, 0.8681]], "relaxed_in": "r²SCAN", "starting_structure": "a calculated one from the Materials Project"}, "values": {"host_band_gap_eV": 1.47, "stable_charges": [0, -1], "transition_levels": [{"charges": "0/-1", "above_valence_band_eV": 0.08, "below_conduction_band_eV": 1.39, "kind": "shallow acceptor"}]}, "ground_state": {"method": "r²SCAN", "program": "our DFT code", "energy_above_hull_meV_per_atom": 4, "magnetic_order": "none"}, "notes_on_the_results": {"notes": ["VASP then ran HSE06 on two of the defect's structures and on the perfect cell, with the atoms held. Those are the states that were stable in r²SCAN or might become so, and the hybrid hasn't tested any other charge. The valence-band top is the perfect cell's highest level, moved by r²SCAN's step from its k-point to the true top, and the gap of 1.5 eV is HSE06's by our DFT code.", "As the Fermi level rises through the gap, the defect's charge goes from 0 to −1. (0/−1) is shallow: no deeper state of its hole was found, and a hydrogen-like model with a calculated band mass of 0.69 free-electron masses binds it by roughly 0.078 eV. No positive state was found to be stable in the gap.", "Counting from the valence-band top, the study from r²SCAN's energies, in the same gap, has (0/−1) shallow, about 0.078 eV from the valence-band top by a hydrogen-like model.", "At a charge of −1, it has 4 Se at 2.54 Å, where In had 4 Se at 2.61 Å.", "In HSE06 some of the charge is in a band at a charge of 0, so that state is left out.", "These further numbers aren't settled. A state at a charge of 0 isn't counted, since some of the charge is in a band. If it is counted, then by HSE06's own states, at 0 and −1, (0/−1) lies 0.20 eV above the valence-band top. The energy of so spread a hole depends on the cell. At its one k-point, the perfect crystal's highest filled level lies 0.10 eV below the valence-band top, and the hole gains up to 0.12 eV by exchange with itself."], "on_the_method": {"known_error": "Only two deep acceptors' levels were checked, which were 0.06 and 0.13 eV deeper than measured."}}, "run_times": {"this_property": ["Our DFT code, r²SCAN single point (8 atoms, 4×4×4 k-mesh): 9 s on 4 vCPUs (Intel Xeon Platinum 8488C).", "Our DFT code, HSE06 single point (8 atoms, 75 k-points): 30 s on 16 vCPUs (Intel Xeon).", "Our DFT code, r²SCAN single point with band energies (8 atoms, 5×5×5 k-mesh, bands at 4 k-points): 11 s on 4 vCPUs (Intel Xeon 6975P-C).", "Our DFT code, r²SCAN DFPT Γ-point phonons, permittivity and Born charges with their ground state (8 atoms, 200 k-points, further k-points of its own for the field's response): 2.2 min on 16 vCPUs (AMD EPYC).", "pydefect, finite-size charge corrections, 8 runs: 2 s each on 4 vCPUs (AMD EPYC), summing to 16 s.", "Its runs, timed or not, include those on the perfect crystal, and the semilocal search for the defect's structures."]}}